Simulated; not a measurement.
{"formula": "Sc8GeP3Te4", "space_group": "R-3m", "property": "relaxed structure and formation energy", "method": {"name": "r²SCAN", "program": "dft", "known_error": "On compounds other than oxides and halides in our tests, it missed measured formation enthalpies by 0.06 eV per atom and volumes by 1.6% on average. Its competing phases and elements may have used any of our builds. Put on one zero, their energies agreed within 0.13 meV per atom in nine of ten, but about one magnetic run in fifty ended in another state."}, "notes": ["A learned potential took the relaxation's first steps, and DFT finished it. No distortion of lower symmetry was looked for, except any that an order of spins or orbitals brings, so the crystal may be unstable against one.", "The values with spin–orbit coupling rest on a further run, with no atom moved. All the others leave it out.", "The hull is built from a list of measured and predicted phases of these elements, in the same method. Most of those were relaxed by a learned potential and then loosely by DFT, which in a few left the potential's cell as it was.", "In our tests the cohesive energies of 22 transition metals missed by 0.4 eV per atom on average, and a compound carries its elements' errors in proportion.", "The states at the Fermi level are averaged over about 0.1 eV.", "A label such as Sc1 counts that element's sites, in the structure's order.", "The formation energy is relative to hcp Sc (ferromagnetic in r²SCAN, unlike the real metal; the moments lower that metal by about 40 meV per Sc atom), diamond Ge, black P (measured enthalpies usually start from red P or else from white P, which lies higher) and trigonal Te.", "Our list of phases has no other structure of this formula, so none was compared."], "structure": {"cell": {"a": 7.864, "c": 19.959}, "sites": [["Sc", "6c", 0, 0, 0.2646], ["Sc", "18h", 0.1653, 0.8347, 0.5965], ["Ge", "3a", 0, 0, 0], ["P", "9e", 0.5, 0, 0], ["Te", "3b", 0, 0, 0.5], ["Te", "9d", 0.5, 0, 0.5]], "relaxed_in": "r²SCAN", "before_relaxation": {"source": "a calculated one from the Alexandria database", "space_group": "R-3m", "cell": {"a": 7.864, "c": 19.99}, "sites": [["Sc", "6c", 0, 0, 0.2647], ["Sc", "18h", 0.1647, 0.8353, 0.5966], ["Ge", "3a", 0, 0, 0], ["P", "9e", 0.5, 0, 0], ["Te", "3b", 0, 0, 0.5], ["Te", "9d", 0.5, 0, 0.5]]}}, "values": {"formation_energy_eV_per_atom": -1.481, "energy_above_hull_meV_per_atom": 31, "cohesive_energy_eV_per_atom": 4.94, "band_gap_eV": 0.0, "states_at_fermi_level_per_eV_per_atom": 0.4, "unenhanced_sommerfeld_coefficient_mJ_per_K2_per_mol_of_atoms": 0.95, "density_g_per_cm3": 4.83, "volume_Å3_per_atom": 22.27, "magnetic_order": "none", "formation_energy_with_spin_orbit_eV_per_atom": -1.477, "band_gap_with_spin_orbit_eV": 0.0, "states_at_fermi_level_with_spin_orbit_per_eV_per_atom": 0.4, "dimensions_of_bonding": 3, "is_polar": false, "nearest_neighbours_Å": {"Sc–P": 2.65, "Sc–Ge": 2.68, "Sc–Te": 2.96}, "neighbours": {"Sc1": "3 P at 2.65 Å, 3 Te at 3.00 Å and 3 Sc at 3.57 Å [ScP₃Te₃ octahedron, angles 82 to 96°]", "Sc2": "2 P at 2.66 Å, 1 Ge at 2.68 Å, 3 Te (1 at 2.96 and 2 at 2.98 Å) and 3 Sc (1 at 3.57 and 2 at 3.62 Å)", "Ge": "6 Sc at 2.68 Å [octahedron, angles 85 to 95°]", "P": "6 Sc (2 at 2.65 and 4 at 2.66 Å)", "Te1": "6 Sc at 2.96 Å", "Te2": "6 Sc (4 at 2.98 and 2 at 3.00 Å)"}, "lowest_mixture_of_other_formulas": [{"formula": "Sc2PTe", "space_group": "P6_3/mmc", "share_of_atoms": 0.75, "formation_energy_eV_per_atom": -1.615, "structure_is_by_analogy": true}, {"formula": "Sc2GeTe", "space_group": "P6_3/mmc", "share_of_atoms": 0.25, "formation_energy_eV_per_atom": -1.204, "structure_is_by_analogy": true}], "energy_above_that_mixture_meV_per_atom": 31}, "notes_on_the_results": {"notes": ["Through its 3 P and 3 Te, Sc1 shares edges with 12 Sc, and corners with 6 Sc (Sc–P/Te–Sc 180°). Through its 2 P and 3 Te, Sc2 shares edges with 8 Sc, and corners with 9 Sc (Sc–P/Te–Sc 83 to 180°). That count leaves out Ge.", "No lower state came from starting with parallel spins."]}, "run_times": {"relaxation_and_ground_state": ["The learned potential PET-MAD, first guess at the structure, which DFT may not use (16 atoms): 8 s on 4 vCPUs (AMD EPYC).", "r²SCAN single point, 4 runs (16 atoms): from 14 s (98 k-points, light settings) to 27 s (98 k-points, spin-polarised, light settings) on 4 vCPUs (AMD EPYC), summing to 82 s.", "r²SCAN single point (16 atoms, 700 k-points): 19 s on 16 vCPUs (AMD EPYC).", "r²SCAN relaxation (16 atoms, 5×5×5 k-mesh, 4 steps): 11 s on 16 vCPUs (AMD EPYC).", "r²SCAN single point with band energies (16 atoms, 5×5×5 k-mesh, bands at 90 k-points): 18 s on 16 vCPUs (AMD EPYC).", "r²SCAN single point with density of states (16 atoms, 4×4×4 k-mesh, 8×8×8 k-mesh for the density of states): 10 s on 16 vCPUs (AMD EPYC).", "r²SCAN+SOC single point with density of states (16 atoms, 4×4×4 k-mesh, 8×8×8 k-mesh for the density of states): 38 s on 16 vCPUs (AMD EPYC).", "Together these used 32 vCPU-minutes."]}}